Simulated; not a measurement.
{"material": "amorphous Al₇₄P₁₆Si₁₀ oxide", "family": "silicate glasses and oxynitrides", "design": {"base": "Al", "second": "Si", "second_percent": 10, "third": "P", "third_percent": 16, "fourth": null, "fourth_percent": 0, "nitrogen": 0}, "nominal_atomic_percent": {"Al": 27.31, "O": 63.1, "P": 5.9, "Si": 3.69}, "method": "One cell of this glass, which learned potentials quenched from the melt and DFT then relaxed. One cell's values scatter about the glass's. Springs kept the hot anions from pairing. So fast a quench leaves more disorder than a real glass has, and the composition may really crystallise or unmix. VASP then calculated the cells in r²SCAN+rVV10 at one k-point, without spin. A cell counts as relaxed if no force is over 0.15 eV/Å. A learned potential proposes how the ions follow a strain or a field, and directions in which it slides are pinned. That can leave one cell's modulus a fifth too high. The moduli are Voigt's averages, an upper bound. Neighbours are counted within 1.32 times the cation's usual distance to its three nearest anions, and their means are over the cations. The mean bond length averages each kind of bond's median. The formation energy is from the elements' crystals and molecules, whose runs had their own cutoff and k-meshes, with no correction. The electrons' responses are plain r²SCAN's. The spectrum is of independent electrons on a finer mesh, with the empty bands raised by HSE06's shift. Tauc's line is fitted where α is 30,000 to 200,000 per cm, and no gap is given where it ends well below the cells' lowest transitions. The index is at 633 nm, from ε∞ in a finite field, with that spectrum's dispersion.", "check_against_measurements": {"summary": "Against measurements on dense films and bulk glasses of oxides and oxynitrides, this method's mean error, and its root-mean-square error in a change, were: density 1% low and 5% (45 cases); Young's modulus 18% low and 21% (29 cases); index 1% high and 3% (34 cases); dielectric constant κ 3% low and 37% (76 cases); Tauc gap 13% low and 23% (31 cases, and 1 with no value). Over amorphous materials of all sorts, they were 1% high and 2% for 50 bond lengths, and 1% high and 13% for 53 coordination numbers. No formation energy or thermal conductivity was compared.", "properties": {"density": {"bar": "met", "least_change_taken_as_resolved": "12%"}, "Young's modulus": {"bar": "missed, with an error in a change of 21% (23% among films), against a bar of 11% and 64% for predicting no change", "least_change_taken_as_resolved": "26%"}, "refractive index": {"bar": "missed, with an error in a change of 4.1% among films, against a bar of 3.5% and 19% for predicting no change", "least_change_taken_as_resolved": "7%"}, "dielectric constant κ": {"bar": "missed, with an error in a change of 37% (45% among films), against a bar of 15% and 90% for predicting no change", "least_change_taken_as_resolved": "57%"}, "Tauc gap": {"bar": "missed, with an error in a change of 23%, against a bar of 9% and 39% for predicting no change", "least_change_taken_as_resolved": "26%"}, "mean bond length": {"bar": "missed, with an error in a change of 2.7% among films, against a bar of 2% and 22% for predicting no change", "least_change_taken_as_resolved": "4%"}, "mean coordination number": {"bar": "missed, with an error in a change of 13% (15% among films), against a bar of 10% and 69% for predicting no change", "least_change_taken_as_resolved": "17%"}}}, "atoms_in_the_cell": {"Al": 28, "O": 65, "P": 6, "Si": 4}, "density_g_per_cm3": 2.991, "youngs_modulus_gpa": 117.954, "mean_coordination": 4.368, "mean_bond_length_angstrom": 1.751, "formation_energy_ev_per_atom": -3.042, "static_dielectric_constant": 6.761, "refractive_index": 1.627, "tauc_gap_ev": 6.234, "bulk_modulus_gpa": 91.81, "shear_modulus_gpa": 45.865, "electronic_dielectric_constant": 2.612, "hse06_gap_between_levels_at_gamma_ev": 5.795, "failures": [], "structure_from_the_learned_potential": {"cubic_cell_side_angstrom": 10.505, "positions_angstrom": {"Al": [[6.321, 3.217, 1.965], [1.103, 8.091, 6.997], [5.956, 3.554, 5.001], [7.462, 0.336, 8.528], [3.414, 0.591, 9.593], [0.275, 9.123, 2.394], [2.93, 3.516, 8.263], [5.883, 0.957, 4.031], [3.507, 2.32, 5.327], [5.799, 7.464, 1.02], [9.417, 4.024, 1.743], [3.078, 2.812, 0.803], [9.639, 0.018, 6.084], [7.523, 8.686, 3.502], [0.728, 2.668, 6.725], [8.866, 7.292, 6.278], [2.843, 7.869, 2.413], [4.465, 6.135, 9.062], [3.349, 5.373, 4.345], [8.32, 10.386, 0.657], [7.925, 3.054, 9.862], [6.875, 9.259, 6.264], [4.475, 9.311, 7.769], [4.25, 5.025, 1.527], [2.546, 8.236, 9.751], [10.01, 6.597, 3.016], [0.587, 9.843, 9.871], [1.375, 5.633, 0.476]], "O": [[6.719, 9.996, 4.46], [1.601, 5.14, 4.471], [7.659, 1.217, 10.09], [6.544, 5.241, 4.662], [3.38, 0.066, 7.978], [0.416, 5.634, 9.472], [6.399, 3.23, 9.063], [6.069, 9.971, 7.898], [9.921, 6.281, 4.922], [10.497, 4.104, 6.028], [5.148, 1.719, 5.408], [0.352, 1.042, 6.608], [2.429, 2.932, 6.562], [4.543, 3.394, 7.506], [2.216, 1.654, 1.682], [8.348, 9.56, 9.466], [6.851, 9.571, 1.485], [2.586, 1.246, 4.294], [0.338, 0.445, 3.08], [2.114, 9.63, 2.435], [0.067, 5.412, 1.689], [3.836, 6.503, 5.594], [9.148, 2.55, 8.6], [2.595, 8.6, 6.231], [5.004, 8.626, 6.162], [8.582, 0.825, 2.173], [3.719, 8.436, 3.986], [1.046, 8.484, 8.724], [9.061, 0.915, 4.609], [10.092, 9.611, 0.793], [8.52, 5.454, 2.829], [10.112, 8.726, 6.288], [6.014, 4.952, 2.198], [9.31, 6.024, 7.533], [5.8, 5.476, 8.105], [3.6, 6.139, 2.784], [2.574, 4.464, 1.002], [4.48, 8.592, 1.463], [9.842, 2.812, 3.05], [8.533, 4.809, 9.629], [4.698, 3.209, 1.316], [1.19, 6.337, 6.633], [2.305, 9.89, 10.323], [6.783, 3.643, 6.607], [10.329, 3.056, 0.275], [4.164, 3.852, 4.562], [6.606, 2.568, 3.572], [7.648, 7.956, 7.52], [8.106, 0.066, 6.884], [6.629, 7.29, 2.685], [9.197, 8.333, 2.937], [0.324, 0.976, 9.459], [1.028, 7.566, 2.926], [2.194, 7.228, 0.625], [3.064, 5.14, 8.9], [4.935, 0.541, 2.626], [0.97, 3.176, 8.483], [6.534, 7.728, 9.984], [7.848, 3.354, 1.122], [3.095, 2.316, 9.639], [3.95, 7.862, 8.747], [4.874, 0.266, 0.002], [9.067, 7.194, 9.686], [4.829, 6.139, 0.306], [7.705, 7.962, 5.144]], "P": [[0.579, 5.426, 5.569], [10.458, 2.441, 9.39], [3.764, 8.013, 5.415], [5.913, 3.963, 7.814], [9.525, 1.34, 3.239], [9.477, 5.829, 9.044]], "Si": [[6.966, 5.748, 3.235], [7.805, 8.065, 9.124], [5.237, 10.084, 1.39], [2.072, 0.68, 2.912]]}}, "structure_relaxed_by_dft": {"cubic_cell_side_angstrom": 10.514, "positions_angstrom": {"Al": [[6.324, 3.224, 1.958], [1.101, 8.113, 6.999], [5.96, 3.549, 5.008], [7.468, 0.332, 8.53], [3.428, 0.586, 9.595], [0.274, 9.127, 2.4], [2.934, 3.504, 8.267], [5.888, 0.955, 4.029], [3.512, 2.316, 5.337], [5.799, 7.448, 1.019], [9.425, 4.031, 1.754], [3.074, 2.817, 0.798], [9.646, 0.025, 6.081], [7.524, 8.693, 3.496], [0.728, 2.674, 6.734], [8.873, 7.298, 6.284], [2.846, 7.877, 2.417], [4.459, 6.132, 9.059], [3.354, 5.374, 4.349], [8.333, 10.396, 0.657], [7.938, 3.065, 9.87], [6.879, 9.26, 6.258], [4.486, 9.311, 7.779], [4.245, 5.03, 1.523], [2.542, 8.235, 9.759], [10.014, 6.607, 3.024], [0.591, 9.86, 9.885], [1.361, 5.644, 0.492]], "O": [[6.723, 10.002, 4.463], [1.607, 5.156, 4.489], [7.677, 1.223, 10.092], [6.53, 5.239, 4.663], [3.399, 0.07, 7.975], [0.412, 5.644, 9.493], [6.414, 3.248, 9.073], [6.08, 9.966, 7.905], [9.928, 6.285, 4.929], [0.004, 4.123, 6.053], [5.158, 1.722, 5.409], [0.354, 1.044, 6.611], [2.431, 2.939, 6.565], [4.553, 3.361, 7.527], [2.218, 1.66, 1.685], [8.352, 9.569, 9.476], [6.867, 9.584, 1.498], [2.592, 1.245, 4.298], [0.337, 0.447, 3.084], [2.118, 9.637, 2.433], [0.064, 5.419, 1.703], [3.839, 6.51, 5.592], [9.17, 2.569, 8.615], [2.595, 8.603, 6.229], [5.002, 8.632, 6.166], [8.594, 0.83, 2.172], [3.721, 8.44, 3.989], [1.043, 8.501, 8.729], [9.068, 0.927, 4.609], [10.102, 9.623, 0.797], [8.522, 5.46, 2.838], [10.118, 8.741, 6.284], [6.015, 4.961, 2.192], [9.324, 6.041, 7.546], [5.791, 5.47, 8.1], [3.598, 6.141, 2.783], [2.571, 4.473, 0.989], [4.488, 8.586, 1.467], [9.855, 2.811, 3.05], [8.543, 4.818, 9.632], [4.693, 3.217, 1.318], [1.184, 6.361, 6.641], [2.315, 9.896, 10.321], [6.784, 3.64, 6.614], [10.351, 3.079, 0.278], [4.164, 3.852, 4.576], [6.6, 2.569, 3.564], [7.656, 7.958, 7.527], [8.12, 0.058, 6.89], [6.629, 7.298, 2.685], [9.204, 8.338, 2.939], [0.32, 0.986, 9.492], [1.031, 7.574, 2.938], [2.189, 7.236, 0.629], [3.065, 5.135, 8.877], [4.935, 0.53, 2.629], [0.984, 3.166, 8.496], [6.538, 7.737, 10.002], [7.858, 3.366, 1.122], [3.099, 2.308, 9.648], [3.949, 7.864, 8.755], [4.885, 0.252, 10.512], [9.071, 7.201, 9.699], [4.822, 6.135, 0.292], [7.713, 7.963, 5.143]], "P": [[0.582, 5.444, 5.581], [10.473, 2.451, 9.409], [3.765, 8.02, 5.418], [5.913, 3.956, 7.821], [9.534, 1.342, 3.237], [9.485, 5.841, 9.055]], "Si": [[6.965, 5.756, 3.24], [7.807, 8.073, 9.133], [5.249, 10.08, 1.392], [2.073, 0.679, 2.913]]}}, "run_times": ["melt and quench on the learned potential PET-MAD-S 1.6 (with VASP's single points, to correct its pressure), 6 runs (100 to 103 atoms): 5,012 to 8,479 s each on 4 vCPUs (AMD EPYC).", "r²SCAN+rVV10 relaxation in VASP, 6 runs (100 to 103 atoms): 224 to 359 s each on 16 vCPUs (AMD EPYC, Intel Xeon).", "r²SCAN response to a field in VASP, 4 runs (100 to 103 atoms): 802 to 1,110 s each on 16 vCPUs (AMD EPYC).", "r²SCAN+rVV10 force constants in VASP, 4 runs (100 to 103 atoms): 434 to 740 s each on 16 vCPUs (AMD EPYC, Intel Xeon).", "r²SCAN+rVV10 elastic constants in VASP, 6 runs (100 to 103 atoms): 522 to 833 s each on 16 vCPUs (AMD EPYC, Intel Xeon).", "HSE06 levels in VASP, 4 runs (100 to 103 atoms): 85 to 148 s each on 16 vCPUs (AMD EPYC, Intel Xeon).", "r²SCAN optical spectrum in VASP, 4 runs (100 to 103 atoms): 532 to 639 s each on 16 vCPUs (AMD EPYC, Intel Xeon)."]}